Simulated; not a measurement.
{"material": "amorphous SiO₂/largely crystalline HfO₂ with an oxide layer of 75% Ta and 25% Al", "family": "dipole layers between amorphous silica and largely crystalline hafnia", "design": {"dopant": "Al", "codopant": "Ta", "share": 75}, "added_cations_1e14_per_cm2": {"Al": 1.81, "Ta": 5.44}, "method": "Learned potentials made this structure. NEP89 quenched the two films, and PET-MAD relaxed them, and then, with every mass set to 25 u, melted the middle of the stack at 5000 K, held it at 3200 K for 4.5 ps, cooled it to 1400 K in 9 ps and then to 100 K, and relaxed it. r²SCAN at 500 eV (PAW, Γ point, dipole correction) then relaxed it for up to 12 steps, towards 0.12 eV/Å. Atoms tagged 0 stayed where the potentials put them, and those tagged 2 moved as one body. The undoped stacks' and crystalline oxides' values were calculated beforehand in the DFT code, with the same PAW files. A threshold shift is the vacuum step of a blank, which is the same stack with a layer of HfO₂, less this stack's.", "check_against_measurements": "This method missed its check: for six elements, differences between mean shifts were 0.32 V off, where 0.25 was allowed and predicting no change gives 0.44. That supports a large change's direction, and not its size. The other quantities are unchecked. Measured with Al alone, in other stacks: +40 mV for each 10¹⁴/cm² (Suarez-Segovia et al., IEEE Electron Device Letters), and +0.12 V for 0.56 nm of its oxide (Zheng et al., IEEE Transactions on Electron Devices, 2022).", "limits": "There is no silicon channel, gate metal or fixed charge, and the layer was put at the interface by hand. The potentials have no explicit long-range electrostatics. PET-MAD's energies favour large dipoles more than r²SCAN's do, so it probably exaggerates differences between layers. The slab's free faces can set its gap. The melt's height is fixed by an assumed volume for each oxide, which the added thickness mostly repeats.", "note": "This is one small glass. Its step scatters from glass to glass by 0.6 to 1.2 V, depending on the layer, so only the mean of many is a prediction. A state's shares are as the DFT code divides it among the atoms, and another division would give other shares.", "zero_of_the_shifts": "The blank only adds HfO₂ to HfO₂, which should shift nothing, yet its vacuum step lies 0.26 ± 0.05 V from that of the stack with no layer, for an unknown cause. So the zero of these shifts is unsure by about that much, and those from the blank were mostly more negative than the measured ones.", "threshold_shift_of_all_cells_V": {"mean": 0.017, "standard_error": 0.079, "cells": 126, "mean_from_the_stack_with_no_layer": 0.278}, "r2SCAN": {"vacuum_step_hafnia_less_silica_eV": -0.755, "slab_gap_eV": 3.469, "highest_filled_state_shares": {"O": 0.96, "Si": 0.0, "Hf": 0.02, "Ta": 0.01, "Al": 0.01}, "lowest_empty_state_shares": {"O": 0.32, "Si": 0.0, "Hf": 0.09, "Ta": 0.58, "Al": 0.01}, "threshold_shift_V": -0.838, "largest_force_left_eV_per_angstrom": 0.318, "dopants": {"Al": {"effective_coordination_number": 4.84, "oxygen_bond_angstrom": 1.845, "share_of_its_oxygens_on_Si": 0.0, "share_of_its_oxygens_on_Hf": 1.0}, "Ta": {"effective_coordination_number": 4.67, "oxygen_bond_angstrom": 1.923, "share_of_its_oxygens_on_Si": 0.15, "share_of_its_oxygens_on_Hf": 0.77}}, "Si_O_Si_bridges": 44, "oxygens_on_one_Si": 8, "O_O_bonds": 0}, "structure_from_the_learned_potentials": {"cell_angstrom": [10.5, 10.5, 30.0], "elements": "O O O Si O O Si O O Si Si Si O O Si Si O Si O Si O Si Si Si O O Si O Si O O O Si Si O O Si O O Si O O Si O O O O O O O O O O Si O Si Si O O Si O O O O O O O O Si O O O O O O O Hf Hf Hf Hf Hf Hf O Hf O Hf O O O O Hf O Hf O O O Hf O O Hf O O O O O O Hf Hf O O O O Hf Hf O O O O O O O O O O Hf O O O O O Hf Hf Hf Hf O Hf O Hf O O O O O Hf O O O O O Ta Al Ta O O O O O O Ta O O Ta O O O Al Ta O O Ta", "tags": "10010000100000111011110111110010001010000100001011110011000110000111010121122221211111121222112222112211111121212121211121222121221122221212122111111111111111111111111111", "positions_angstrom": [[1.23, 10.248, 13.06], [1.394, 6.51, 7.714], [8.62, 4.161, 5.457], [0.512, 6.572, 11.312], [8.257, 10.079, 8.996], [5.277, 7.773, 5.928], [3.845, 8.242, 6.496], [9.301, 0.424, 6.895], [5.299, 8.133, 10.548], [4.896, 7.31, 9.207], [1.675, 0.043, 9.082], [8.517, 4.153, 8.584], [9.757, 8.275, 7.628], [2.667, 0.768, 8.045], [8.31, 9.546, 10.55], [6.82, 1.646, 11.344], [5.496, 1.926, 12.239], [6.628, 7.547, 6.782], [4.127, 5.968, 9.815], [1.626, 0.965, 12.078], [3.977, 2.156, 10.128], [2.635, 5.432, 16.012], [4.367, 3.67, 6.499], [5.589, 7.315, 11.956], [9.707, 9.742, 11.393], [10.406, 8.558, 16.795], [8.184, 6.312, 10.962], [0.965, 7.851, 12.178], [2.022, 5.938, 6.331], [6.277, 7.185, 8.349], [8.105, 7.92, 10.561], [3.202, 4.806, 6.365], [3.911, 0.792, 7.034], [8.727, 9.536, 7.546], [6.528, 2.358, 9.891], [3.847, 7.892, 8.1], [0.1, 9.144, 12.652], [3.892, 2.138, 6.076], [4.679, 3.568, 8.089], [0.535, 7.675, 8.434], [0.061, 2.708, 6.625], [9.384, 3.548, 14.777], [7.195, 4.681, 6.127], [7.486, 8.92, 6.714], [1.434, 8.998, 8.678], [0.747, 5.16, 5.614], [8.95, 6.912, 19.432], [3.81, 9.864, 6.254], [0.098, 7.034, 9.826], [7.233, 0.073, 11.25], [4.078, 6.653, 12.283], [0.372, 2.03, 12.285], [7.202, 4.192, 7.665], [10.064, 4.243, 6.276], [6.741, 6.167, 11.717], [3.438, 5.549, 11.251], [5.148, 2.332, 9.017], [7.341, 6.294, 6.066], [0.371, 0.977, 8.881], [4.082, 2.515, 11.703], [1.973, 0.256, 10.655], [2.702, 7.331, 5.742], [9.688, 4.899, 7.728], [8.979, 2.593, 8.701], [5.714, 4.137, 5.649], [9.555, 6.04, 11.857], [3.941, 4.122, 11.792], [8.246, 5.1, 9.874], [9.943, 1.676, 7.75], [1.807, 5.588, 11.25], [5.21, 1.019, 8.03], [5.749, 8.122, 13.293], [9.953, 0.882, 24.543], [7.78, 9.402, 18.611], [9.669, 9.843, 20.575], [1.204, 3.275, 22.528], [2.956, 4.692, 23.009], [1.204, 2.03, 24.115], [8.21, 7.274, 24.118], [0.193, 6.879, 18.284], [6.456, 4.693, 23.008], [1.647, 2.351, 16.89], [10.148, 2.967, 17.399], [8.126, 8.609, 20.45], [6.547, 7.224, 20.456], [9.69, 0.223, 18.581], [4.354, 1.025, 19.398], [8.215, 8.524, 22.536], [9.87, 3.906, 20.818], [1.206, 5.803, 22.728], [9.957, 9.938, 23.021], [1.207, 8.524, 22.535], [1.209, 3.325, 20.321], [7.128, 4.296, 16.02], [9.96, 8.571, 24.498], [2.955, 8.572, 24.491], [8.205, 2.027, 24.113], [2.953, 3.325, 24.484], [1.717, 4.116, 15.875], [6.317, 8.222, 17.257], [9.954, 3.323, 24.489], [4.704, 0.554, 22.725], [5.665, 10.484, 16.816], [3.578, 6.955, 19.779], [4.878, 4.329, 19.199], [2.628, 1.82, 20.878], [4.812, 8.268, 20.469], [3.057, 5.351, 18.887], [4.707, 5.807, 22.72], [5.004, 7.692, 15.963], [6.453, 3.324, 24.479], [3.114, 9.599, 20.846], [2.953, 9.941, 23.018], [6.306, 0.574, 18.857], [2.96, 6.13, 24.537], [2.93, 4.383, 20.861], [8.207, 0.55, 22.729], [8.297, 1.463, 19.226], [6.888, 4.709, 20.83], [2.387, 3.253, 18.534], [2.955, 0.884, 24.54], [1.022, 5.428, 19.383], [1.203, 0.552, 22.73], [4.702, 3.28, 22.525], [6.455, 9.941, 23.017], [6.467, 9.828, 20.872], [6.457, 6.13, 24.536], [4.329, 10.067, 14.228], [8.211, 3.275, 22.527], [8.208, 5.803, 22.725], [4.005, 8.009, 14.382], [4.444, 2.79, 20.478], [4.704, 2.03, 24.109], [4.708, 7.276, 24.115], [9.956, 6.128, 24.541], [9.957, 4.69, 23.013], [6.425, 6.277, 17.973], [1.207, 7.275, 24.12], [5.19, 9.101, 18.722], [6.458, 8.572, 24.489], [0.741, 1.388, 19.371], [4.706, 8.529, 22.533], [6.453, 0.884, 24.538], [8.039, 3.126, 20.388], [0.525, 0.533, 16.592], [2.757, 0.403, 17.648], [2.907, 1.81, 12.531], [3.233, 1.875, 15.667], [2.049, 6.373, 17.27], [9.187, 9.61, 15.65], [1.478, 9.581, 17.019], [8.971, 4.161, 16.651], [1.205, 9.275, 18.782], [6.298, 2.057, 20.525], [9.036, 0.734, 14.24], [4.068, 4.921, 16.817], [2.729, 9.144, 15.859], [9.753, 8.789, 13.945], [2.489, 0.334, 19.591], [8.572, 0.406, 16.833], [5.944, 2.456, 17.713], [9.359, 2.269, 13.404], [8.009, 2.464, 12.119], [2.887, 6.33, 14.73], [7.767, 8.493, 15.879], [7.332, 5.901, 19.52], [5.85, 4.254, 17.44], [7.868, 4.275, 18.509], [9.712, 5.814, 16.918], [4.014, 0.203, 15.91]]}, "structure_after_r2SCAN": {"cell_angstrom": [10.5, 10.5, 30.0], "elements": "O O O Si O O Si O O Si Si Si O O Si Si O Si O Si O Si Si Si O O Si O Si O O O Si Si O O Si O O Si O O Si O O O O O O O O O O Si O Si Si O O Si O O O O O O O O Si O O O O O O O Hf Hf Hf Hf Hf Hf O Hf O Hf O O O O Hf O Hf O O O Hf O O Hf O O O O O O Hf Hf O O O O Hf Hf O O O O O O O O O O Hf O O O O O Hf Hf Hf Hf O Hf O Hf O O O O O Hf O O O O O Ta Al Ta O O O O O O Ta O O Ta O O O Al Ta O O Ta", "tags": "10010000100000111011110111110010001010000100001011110011000110000111010121122221211111121222112222112211111121212121211121222121221122221212122111111111111111111111111111", "positions_angstrom": [[1.321, 10.181, 13.021], [1.394, 6.51, 7.714], [8.62, 4.161, 5.457], [0.518, 6.537, 11.293], [8.257, 10.079, 8.996], [5.277, 7.773, 5.928], [3.845, 8.242, 6.496], [9.301, 0.424, 6.895], [5.281, 8.164, 10.523], [4.896, 7.31, 9.207], [1.675, 0.043, 9.082], [8.517, 4.153, 8.584], [9.757, 8.275, 7.628], [2.667, 0.768, 8.045], [8.331, 9.554, 10.552], [6.852, 1.665, 11.32], [5.539, 1.946, 12.226], [6.628, 7.547, 6.782], [4.14, 5.959, 9.796], [1.67, 0.945, 12.089], [3.992, 2.153, 10.133], [2.579, 5.532, 15.852], [4.367, 3.67, 6.499], [5.567, 7.361, 11.943], [9.745, 9.739, 11.369], [10.598, 8.59, 16.691], [8.18, 6.325, 10.964], [0.982, 7.826, 12.126], [2.022, 5.938, 6.331], [6.277, 7.185, 8.349], [8.121, 7.931, 10.549], [3.202, 4.806, 6.365], [3.911, 0.792, 7.034], [8.727, 9.536, 7.546], [6.54, 2.362, 9.864], [3.847, 7.892, 8.1], [0.145, 9.124, 12.618], [3.892, 2.138, 6.076], [4.679, 3.568, 8.089], [0.535, 7.675, 8.434], [0.061, 2.708, 6.625], [9.318, 3.581, 14.683], [7.195, 4.681, 6.127], [7.486, 8.92, 6.714], [1.434, 8.998, 8.678], [0.747, 5.16, 5.614], [8.768, 7.003, 19.293], [3.81, 9.864, 6.254], [0.099, 7.003, 9.808], [7.261, 0.09, 11.245], [4.093, 6.652, 12.25], [0.406, 1.977, 12.341], [7.202, 4.192, 7.665], [10.064, 4.243, 6.276], [6.741, 6.223, 11.729], [3.454, 5.545, 11.239], [5.148, 2.332, 9.017], [7.341, 6.294, 6.066], [0.371, 0.977, 8.881], [4.114, 2.518, 11.708], [1.992, 0.269, 10.643], [2.702, 7.331, 5.742], [9.688, 4.899, 7.728], [8.979, 2.593, 8.701], [5.714, 4.137, 5.649], [9.555, 6.024, 11.84], [3.961, 4.121, 11.787], [8.226, 5.106, 9.869], [9.943, 1.676, 7.75], [1.818, 5.559, 11.229], [5.21, 1.019, 8.03], [5.706, 8.269, 13.212], [9.763, 1.02, 24.48], [7.684, 9.552, 18.65], [9.498, 9.869, 20.694], [1.014, 3.414, 22.464], [2.766, 4.831, 22.945], [1.014, 2.168, 24.052], [8.02, 7.413, 24.055], [0.0, 6.858, 18.05], [6.266, 4.832, 22.944], [1.643, 2.472, 16.611], [10.118, 3.004, 17.224], [7.932, 8.622, 20.422], [6.339, 7.319, 20.337], [9.598, 0.296, 18.881], [4.236, 1.211, 19.336], [8.025, 8.662, 22.472], [9.693, 4.113, 20.773], [1.016, 5.941, 22.664], [9.767, 10.077, 22.958], [1.017, 8.663, 22.472], [1.034, 3.526, 20.257], [7.004, 4.243, 15.915], [9.77, 8.709, 24.434], [2.765, 8.711, 24.428], [8.015, 2.166, 24.05], [2.763, 3.464, 24.42], [1.712, 4.2, 15.578], [6.336, 8.364, 17.241], [9.764, 3.462, 24.425], [4.514, 0.693, 22.661], [5.765, 10.606, 16.809], [3.398, 7.124, 19.576], [4.725, 4.475, 19.084], [2.525, 2.05, 20.839], [4.599, 8.406, 20.37], [2.914, 5.448, 18.765], [4.517, 5.945, 22.657], [5.166, 7.766, 15.854], [6.263, 3.462, 24.416], [2.937, 9.798, 20.722], [2.763, 10.079, 22.954], [6.194, 0.703, 18.93], [2.77, 6.268, 24.473], [2.782, 4.57, 20.76], [8.017, 0.689, 22.666], [8.141, 1.6, 19.259], [6.695, 4.834, 20.737], [2.18, 3.357, 18.396], [2.765, 1.023, 24.476], [0.853, 5.536, 19.265], [1.013, 0.691, 22.667], [4.512, 3.419, 22.461], [6.265, 10.08, 22.953], [6.292, 9.922, 20.817], [6.267, 6.269, 24.472], [4.339, 10.254, 14.26], [8.021, 3.414, 22.464], [8.018, 5.942, 22.661], [4.033, 8.19, 14.411], [4.329, 2.974, 20.42], [4.514, 2.169, 24.046], [4.518, 7.415, 24.051], [9.766, 6.267, 24.477], [9.767, 4.828, 22.949], [6.332, 6.347, 17.852], [1.017, 7.414, 24.056], [5.076, 9.219, 18.644], [6.268, 8.711, 24.425], [0.527, 1.614, 19.527], [4.516, 8.667, 22.469], [6.263, 1.022, 24.474], [7.886, 3.271, 20.362], [0.782, 0.635, 15.852], [2.643, 0.689, 17.556], [2.951, 1.792, 12.531], [3.474, 2.118, 15.667], [1.877, 6.353, 17.125], [9.349, 9.728, 15.617], [1.489, 9.823, 16.88], [8.843, 4.137, 16.565], [1.004, 9.79, 18.666], [6.152, 2.185, 20.564], [8.871, 0.742, 14.224], [3.976, 5.034, 16.688], [2.933, 9.229, 16.019], [9.802, 8.799, 13.914], [2.353, 0.614, 19.528], [8.976, 0.442, 16.974], [5.86, 2.565, 17.741], [9.343, 2.252, 13.382], [8.054, 2.5, 12.044], [2.864, 6.534, 14.657], [7.903, 8.664, 15.986], [7.167, 5.985, 19.411], [5.74, 4.341, 17.336], [7.776, 4.361, 18.424], [9.541, 5.831, 16.715], [4.093, 0.392, 15.956]]}, "run_times": ["melt and quench of 2 cells with the learned potential PET-MAD, 64 runs (170 atoms): 2,696 to 5,265 s each on 4 vCPUs (AMD EPYC, Intel Xeon).", "r²SCAN relaxation, 128 runs (170 atoms): 122 to 1,030 s each on 16 vCPUs (AMD EPYC, Intel Xeon).", "HSE06 single point, 4 runs (170 atoms): 577 to 1,175 s each on 16 vCPUs (Intel Xeon)."]}